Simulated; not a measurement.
{"formula": "Sc3TiNi8", "space_group": "R3m", "property": "Bader charges", "method": {"name": "r²SCAN, with Bader's analysis of the density", "program": "our DFT code", "known_error": "In our tests on over 100 crystals, our DFT code's and VASP's mean charges of an element differed by 0.01 e in the median, and by about 0.3 e at most, in perchlorates, where our DFT code's match a calculation with all the electrons."}, "notes": ["Sites are numbered by element in the order of the structure's list, and are given only where an element's atoms differ by 0.05 e or more.", "A Bader charge is not an oxidation state: in a salt it's usually smaller, and in an alloy it also counts how the atoms share the space.", "Our own script averages the atoms' charges, and gives any maximum of the density on a bond between two like atoms of a non-metal or metalloid to those atoms.", "Electrons between the atoms, as in an electride, count as an atom's unless the density has a maximum there."], "values": {"mean_charges_e": {"Sc": 1.5, "Ti": 1.32, "Ni": -0.73}, "charges_of_unlike_sites_e": {"Ni1": -0.7, "Ni2": -0.77, "Ni3": -0.74, "Ni4": -0.72}, "mean_basin_volumes_Å3": {"Sc": 10.5, "Ti": 11.0, "Ni": 14.3}}, "structure": {"cell": {"a": 4.805, "c": 23.573}, "sites": [["Sc", "3a", 0, 0, 0], ["Sc", "3a", 0, 0, 0.1265], ["Sc", "3a", 0, 0, 0.5035], ["Ti", "3a", 0, 0, 0.6267], ["Ni", "3a", 0, 0, 0.3141], ["Ni", "3a", 0, 0, 0.8139], ["Ni", "9b", 0.1661, 0.8339, 0.8988], ["Ni", "9b", 0.1675, 0.8325, 0.396]], "relaxed_in": "r²SCAN", "starting_structure": "a calculated one from the Alexandria database"}, "ground_state": {"method": "r²SCAN", "program": "our DFT code", "energy_above_hull_meV_per_atom": 39, "magnetic_order": "none"}, "run_times": {"this_property": ["Our DFT code, r²SCAN single point with Bader charges (12 atoms, 500 k-points): 40 s on 4 vCPUs (AMD EPYC)."]}}